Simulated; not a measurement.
{"formula": "NbV3Mo4", "space_group": "P4/mmm", "property": "plasma frequency and Fermi velocity", "method": {"name": "r²SCAN", "program": "The DFT code and BoltzTraP2 26.3.1", "known_error": "In our tests on 28 metals, its plasma frequencies missed the measured ones by 13% in the median and were mostly too high, most of all in the magnets Fe and FeSn, at 1.7 and 2.6 times the measured."}, "notes": ["BoltzTraP2 interpolated the bands from 396 irreducible k-points. The sums over the Fermi surface are at 300 K, without spin–orbit coupling. The plasma frequency is Drude's, unscreened. All electrons are taken to have one mean free path λ, which isn't calculated. Correlations that make electrons heavier are left out."], "values": {"plasma_frequency_eV": 7.58, "rms_fermi_velocity_1e5_m_per_s": 7.41, "resistivity_times_mean_free_path_1e-16_ohm_m2": 6.69, "lowest_plasma_frequency_eV": 7.57, "highest_plasma_frequency_eV": 7.59, "resistivity_times_mean_free_path_along_best_axis_1e-16_ohm_m2": 6.65, "resistivity_times_mean_free_path_along_worst_axis_1e-16_ohm_m2": 6.71}, "structure": {"cell": {"a": 4.384, "c": 6.201}, "sites": [["Nb", "1a", 0, 0, 0], ["V", "1b", 0, 0, 0.5], ["V", "1c", 0.5, 0.5, 0], ["V", "1d", 0.5, 0.5, 0.5], ["Mo", "4i", 0, 0.5, 0.2554]], "relaxed_in": "r²SCAN", "starting_structure": "a calculated one from the Alexandria database"}, "ground_state": {"method": "r²SCAN", "program": "dft", "energy_above_hull_meV_per_atom": 28, "magnetic_order": "none"}, "notes_on_the_results": {"notes": ["The plasma frequency is 7.59 eV in the ab plane and 7.57 along c, with a root mean square of 7.58. On their own k-mesh, these sums have 0.60 states per eV and atom at the Fermi level.", "The resistivity times λ is 6.71 × 10⁻¹⁶ Ω m² in the ab plane and 6.65 along c, with a harmonic mean of 6.69."]}, "run_times": {"this_property": ["r²SCAN single point with band energies, 2 runs (8 atoms, 392 k-points): 14 s (bands at 75 k-points) and 15 s (bands at 168 k-points) on 4 vCPUs (AMD EPYC).", "r²SCAN single point with band energies, 3 runs (8 atoms, 392 k-points): from 9 s (bands at 320 k-points) to 10 s (bands at 396 k-points) on 16 vCPUs (AMD EPYC), summing to 29 s.", "BoltzTraP2, band interpolation and Boltzmann transport, 3 runs (8 atoms, 10 bands): from 14 s (75 irreducible k-points) to 22 s (396 irreducible k-points) on 4 vCPUs (Intel Xeon), summing to 54 s.", "Together these used 13 vCPU-minutes."]}}